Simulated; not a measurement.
{"formula": "Nb4InC2Sb", "space_group": "P-6m2", "property": "optical response and colour of a metal", "method": {"name": "r²SCAN", "program": "dft", "known_error": "In our tests on 21 metals, its reflectance near 633 nm missed the measured one by 4 percentage points in the median, but by 19 to 28 in copper, TiN and AuAl₂, and in an earlier test by 38 in VN."}, "notes": ["The spectrum is that of independent particles, without local fields or spin–orbit coupling. The free electrons' damping isn't calculated, but taken as 0.1 eV. The transitions between bands are smeared by 0.1 eV, and their lifetimes, which would smooth peaks and dips, are left out.", "A reflectance is a flat surface's at normal incidence, and the colour is that of its mirror reflection in daylight. They and ε are means over polarisations. The film is free-standing and has that mean ε, and the sunlight is AM1.5G. The sphere is far smaller than the wavelength, and a value for a range is a mean over photon energy.", "The lowest plasmon is taken as the first energy at which ε₁ rises through zero with an ε₂ under 2, or under 5 if that zero is sharp. The strongest peak of energy loss can lie far higher. Over 8 eV ε₁ often grazes zero, so the plasmon can be many eV wide, and another zero could have counted. Its energy hasn't been tested against measurement."], "structure": {"cell": {"a": 3.274, "c": 13.698}, "sites": [["Nb", "2g", 0, 0, 0.3403], ["Nb", "2h", "1/3", "2/3", 0.1733], ["In", "1a", 0, 0, 0], ["C", "2i", "2/3", "1/3", 0.2557], ["Sb", "1d", "1/3", "2/3", 0.5]], "relaxed_in": "r²SCAN", "starting_structure": "a calculated one from the Open Quantum Materials Database"}, "values": {"unscreened_plasma_energy_of_free_electrons_eV": 3.98, "least_unscreened_plasma_energy_over_polarisations_eV": 2.19, "polarisation_of_plasmon_and_onset": "across c", "lowest_plasmon_eV": 17.92, "interband_onset_eV": null, "reflectance_percent": {"450 nm": 52, "550 nm": 50, "633 nm": 53, "650 nm": 53}, "permittivity_at_633_nm": {"ε1": 1.9, "ε2": 22}, "interband_ε2": {"0.5 eV": 51, "0.75 eV": 57, "1 eV": 37, "1.25 eV": 29, "1.5 eV": 28, "2 eV": 21, "3 eV": 17, "5 eV": 13}, "colour_CIELAB": {"L*": 77, "a*": 2, "b*": -1, "C*": 2}, "sunlight_absorbed_by_an_opaque_piece_percent": 43, "daylight_through_a_10_nm_film_percent": 23, "width_of_hyperbolic_range_eV": 0.1, "absorption_of_a_small_sphere_in_water_um2_per_um3": {"400 to 700 nm": 12, "700 to 1350 nm": 5.2}, "mean_interband_ε2_from_800_to_2500_nm": 41}, "ground_state": {"method": "r²SCAN", "program": "dft", "energy_above_hull_meV_per_atom": 48, "magnetic_order": "none"}, "notes_on_the_results": {"notes": ["The free electrons' plasma energy is 3.98 eV (4.6 across c and 2.2 along c). The plasmon is given for light polarised across c, where the crystal conducts best. That polarisation's ε₁ first rises through zero at 1.63 eV, but with an ε₂ of 17 that is too damped to count as a plasmon. The lowest zero that is sharp, or has little loss, is the plasmon at 17.92 eV.", "Up to 8 eV, the mean ε₂ of the transitions between bands has a local peak of 61 at 0.6 eV. For light polarised across c, the ε₂ of the transitions between bands is already over 1 at 0.3 eV, the lowest energy that is looked at, so no onset is given. A clear window, in which it stays under 1 just above the plasmon, is looked for only where the plasmon lies under 5 eV.", "At 633 nm, by axis, ε is 4.1 + 18i across c and −2.5 + 30i along c. Depending on the polarisation, it reflects 48% across c and 61% along c, a contrast of 13 points.", "The absorption of a small sphere of it in water has no strong, clear peak between 0.5 and 5 eV, but rises to 37 μm² per μm³ by 5 eV. The sphere's plasmon needs ε₁ near −3.5 and a small ε₂.", "From 0.31 eV to 0.41 eV the crystal is hyperbolic: ε₁ is negative for one polarisation and positive for another, and in both larger in size than ε₂. The loss matters least at 0.36 eV, where ε is −113 + 72i across c and 79 + 67i along c. Its lower end is set by the positive ε₁, and just beyond it ε is 61 + 62i along c. Its upper end is set by the positive ε₁, and just beyond it ε is 84 + 85i along c."]}, "run_times": {"this_property": ["r²SCAN single point with independent-particle optics (8 atoms, 676 k-points, 104 bands, k·p interpolation between the k-points): 81 s on 4 vCPUs (AMD EPYC)."]}}